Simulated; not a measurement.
{"formula": "LaHfNi2Al4", "space_group": "Amm2", "property": "optical response and colour of a metal", "method": {"name": "r²SCAN", "program": "dft", "known_error": "In our tests on 21 metals, its reflectance near 633 nm missed the measured one by 4 percentage points in the median, but by 19 to 28 in copper, TiN and AuAl₂, and in an earlier test by 38 in VN."}, "notes": ["The spectrum is that of independent particles, without local fields or spin–orbit coupling. The free electrons' damping isn't calculated, but taken as 0.1 eV. The transitions between bands are smeared by 0.1 eV, and their lifetimes, which would smooth peaks and dips, are left out.", "A reflectance is a flat surface's at normal incidence, and the colour is that of its mirror reflection in daylight. They and ε are means over polarisations. The film is free-standing and has that mean ε, and the sunlight is AM1.5G. The sphere is far smaller than the wavelength, and a value for a range is a mean over photon energy.", "r²SCAN misplaces the f levels of La, so the transitions from or to them are unreliable.", "The lowest plasmon is taken as the first energy at which ε₁ rises through zero with an ε₂ under 2, or under 5 if that zero is sharp. The strongest peak of energy loss can lie far higher. Over 8 eV ε₁ often grazes zero, so the plasmon can be many eV wide, and another zero could have counted. Its energy hasn't been tested against measurement."], "structure": {"cell": {"a": 6.834, "b": 4.095, "c": 9.908}, "sites": [["La", "2a", 0, 0, 0], ["Hf", "2b", 0.5, 0, 0.1235], ["Ni", "2a", 0, 0, 0.2795], ["Ni", "2b", 0.5, 0, 0.8551], ["Al", "4c", 0.2132, 0, 0.7128], ["Al", "4c", 0.3129, 0, 0.405]], "relaxed_in": "r²SCAN", "starting_structure": "a calculated one from the Open Quantum Materials Database"}, "values": {"unscreened_plasma_energy_of_free_electrons_eV": 3.1, "least_unscreened_plasma_energy_over_polarisations_eV": 2.02, "polarisation_of_plasmon_and_onset": "along b", "lowest_plasmon_eV": 14.79, "interband_onset_eV": null, "reflectance_percent": {"450 nm": 50, "550 nm": 53, "633 nm": 58, "650 nm": 58}, "permittivity_at_633_nm": {"ε1": -0.85, "ε2": 24}, "interband_ε2": {"0.5 eV": 38, "0.75 eV": 33, "1 eV": 33, "1.25 eV": 35, "1.5 eV": 30, "2 eV": 23, "3 eV": 16, "5 eV": 9.6}, "plasmonic_quality_−ε1/ε2_at_633_nm": 0.03, "colour_CIELAB": {"L*": 79, "a*": 1, "b*": 4, "C*": 4}, "sunlight_absorbed_by_an_opaque_piece_percent": 44, "daylight_through_a_10_nm_film_percent": 22, "width_of_hyperbolic_range_eV": 0.0, "absorption_of_a_small_sphere_in_water_um2_per_um3": {"400 to 700 nm": 14, "700 to 1350 nm": 4.2}, "mean_interband_ε2_from_800_to_2500_nm": 33}, "ground_state": {"method": "r²SCAN", "program": "dft", "energy_above_hull_meV_per_atom": 112, "magnetic_order": "none"}, "notes_on_the_results": {"notes": ["The free electrons' plasma energy is 3.10 eV (2.0 along a, 3.6 along b and 3.5 along c). The plasmon is given for light polarised along b, where the crystal conducts best. That polarisation's ε₁ first rises through zero at 0.77 eV, but with an ε₂ of 30 that is too damped to count as a plasmon. The lowest zero that is sharp, or has little loss, is the plasmon at 14.79 eV.", "For light polarised along b, the ε₂ of the transitions between bands is already over 1 at 0.3 eV, the lowest energy that is looked at, so no onset is given. A clear window, in which it stays under 1 just above the plasmon, is looked for only where the plasmon lies under 5 eV.", "At 633 nm, by axis, ε is 2.1 + 27i along a, −2.6 + 21i along b and −2.1 + 25i along c. Depending on the polarisation, it reflects 57% along a, 57% along b and 59% along c, a contrast of 2 points.", "The absorption of a small sphere of it in water has no strong, clear peak between 0.5 and 5 eV, but rises to 54 μm² per μm³ by 5 eV. The sphere's plasmon needs ε₁ near −3.5 and a small ε₂.", "From 1.78 eV to 3.20 eV, ε₁ is negative for one polarisation and positive for another, and that is the widest of several such stretches. But to count as hyperbolic it has to be larger in size than ε₂ in both, and no such range is 0.05 eV wide. Within that stretch it comes nearest at 2.52 eV, where ε is −1.7 + 20i along a, 1.6 + 15i along b and −3.0 + 17i along c."]}, "run_times": {"this_property": ["r²SCAN single point with independent-particle optics (8 atoms, 480 k-points, 240-point k-mesh for the optics, 112 bands, k·p interpolation between the k-points): 2.5 min on 4 vCPUs (Intel Xeon)."]}}